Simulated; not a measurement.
{"formula": "Ba5Ga2Sn", "space_group": "I4/mcm", "property": "orbital make-up of the electronic states", "method": {"name": "r²SCAN, with Löwdin's projections of the states", "program": "our DFT code", "known_error": "In our tests on 61 crystals, our DFT code and VASP agreed within 0.05 eV on a centre and 1 point on a share nine times in ten, but another choice of orbitals often changes a share by 10 to 60% of itself, and typically moves a centre by 0.1 eV, or by 0.3 for an early metal's d and 0.7 for a metal's p."}, "notes": ["Our DFT code projects the states on free atoms' orbitals, made orthogonal by Löwdin's method, and our own script averages over energy, so counts and shares are approximate.", "A shell's centre is the mean energy of the middle 80% of its filled states, over all its element's atoms, and its marks are the means around their 10% and 90% points. Its count includes its share of the bonds, so a formally empty shell has one too.", "Energies are from the Fermi level, and states are counted down to −17 eV. A shell may have gaps between its marks, so its centre is a mean and needn't be a level. Weight in a distant band can pull a mark far out, and the centre too.", "Densities of states are of both spins, and are converged to about 5%, except beside narrow peaks and in dips. Those at the Fermi level are averaged over about 0.1 eV, so beside a steep edge they take in its tail.", "The rest of the states lies in shells that aren't named, such as most elements' outer s, or in no orbital, as between the atoms. Most metals' empty p shells aren't projected on, so their neighbours' counts and shares take in part of that weight.", "The empty d shell of Ba is projected on for the shares, and not for the counts.", "The d shell of Ba is wide enough to take in part of the neighbours' states, so its weight at the Fermi level can be too high.", "These states are calculated without spin–orbit coupling, which would split Ba 5p and Sn 5p."], "caution": "The crystal's structure or ground state is in some doubt; see the notes after the results.", "values": {"filled_shells": {"Ba 5p": {"electrons_per_atom": 6.0, "centre_eV": -14.29, "lower_mark_eV": -14.8, "upper_mark_eV": -14.0}, "Ga 4s": {"electrons_per_atom": 1.5, "centre_eV": -5.57, "lower_mark_eV": -6.8, "upper_mark_eV": -3.6}, "Ga 4p": {"electrons_per_atom": 3.1, "centre_eV": -1.09, "lower_mark_eV": -5.3, "upper_mark_eV": -0.3}, "Sn 5s": {"electrons_per_atom": 1.7, "centre_eV": -6.42, "lower_mark_eV": -6.6, "upper_mark_eV": -6.1}, "Sn 5p": {"electrons_per_atom": 4.3, "centre_eV": -1.07, "lower_mark_eV": -1.8, "upper_mark_eV": -0.5}}, "states_at_the_fermi_level_per_eV_per_atom": 0.48, "mean_states_per_eV_per_atom_in_ranges_from_the_fermi_level": {"−1.5 to 0 eV": 0.92, "−0.3 to 0 eV": 0.71, "0 to 0.3 eV": 0.6, "0 to 1.5 eV": 1.03}, "shares_at_the_fermi_level_percent": {"Ba 5d": 55, "Ga 4p": 27, "Sn 5p": 4, "Ga 4s": 1, "the rest": 13}, "states_at_the_fermi_level_per_eV_per_atom_of_its_element": {"Ba 5d": 0.42, "Ga 4s": 0.018, "Ga 4p": 0.51, "Sn 5s": 0.008, "Sn 5p": 0.15}}, "structure": {"cell": {"a": 8.821, "c": 17.025}, "sites": [["Ba", "4c", 0, 0, 0], ["Ba", "16l", 0.1828, 0.6828, 0.1425], ["Ga", "8h", 0.3999, 0.8999, 0], ["Sn", "4a", 0, 0, 0.25]], "relaxed_in": "r²SCAN", "starting_structure": "a calculated one from the Alexandria database"}, "ground_state": {"method": "r²SCAN", "program": "our DFT code", "energy_above_hull_meV_per_atom": 10, "magnetic_order": "ferromagnetic", "kind_of_order_is_decided_in_this_method": false}, "notes_on_the_results": {"notes": ["Within 1.5 eV of the Fermi level the density of states, per eV and atom and averaged over about 0.1 eV, is highest (1.61) at +1.25 eV. Within 1.5 eV of the Fermi level it is lowest (0.48) at the Fermi level.", "The remaining notes are on the crystal's structure and ground state.", "The magnetic order is undecided, since the lowest states are too close to rank with confidence. DFT often gives a metal weak moments that the real one lacks, so this one's may not be real."]}, "run_times": {"this_property": ["Our DFT code, r²SCAN single point with density of states, 2 runs (16 atoms, 5×5×5 k-mesh, 9×9×9 k-mesh for the density of states, spin-polarised): 2.0 to 2.2 min each on 16 vCPUs (AMD EPYC).", "Of these, the runs added for the analysis of the shells (methods run: r²SCAN) used 33 vCPU-minutes.", "Of these, the runs added for the analysis of the Fermi level (methods run: r²SCAN) used 35 vCPU-minutes.", "A calculation may also rest on runs that weren't added for it."]}}